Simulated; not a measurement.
{"formula": "IrIn2", "space_group": "I4/mcm", "property": "relaxed structure and formation energy", "method": {"name": "r²SCAN", "program": "our DFT code", "known_error": "On alloys and other crystals with few anions or none in our tests, it missed measured formation enthalpies by 0.05 eV per atom and volumes by 1.5% on average. Its competing phases and elements may have used any of our builds. Put on one zero, their energies agreed within 0.13 meV per atom in nine of ten, but about one magnetic run in fifty ended in another state."}, "notes": ["A learned potential took the relaxation's first steps, and DFT finished it. No distortion of lower symmetry was looked for, except any that an order of spins or orbitals brings, so the crystal may be unstable against one.", "The values with spin–orbit coupling rest on a further run, with no atom moved. All the others leave it out. In our tests on six compounds, our DFT code and VASP differed by 0.01 eV per atom on average in the coupling's effect on the formation energy.", "The hull is built from a list of measured and predicted phases of these elements, in the same method. Most of those were relaxed by a learned potential and then loosely by DFT, which in a few left the potential's cell as it was.", "In our tests the cohesive energies of 22 transition metals missed by 0.4 eV per atom on average, and a compound carries its elements' errors in proportion.", "The states at the Fermi level are averaged over about 0.1 eV.", "The formation energy is relative to fcc Ir and tetragonal In."], "structure": {"cell": {"a": 6.443, "c": 5.826}, "sites": [["Ir", "4a", 0, 0, 0.25], ["In", "8h", 0.1797, 0.6797, 0]], "relaxed_in": "r²SCAN", "before_relaxation": {"source": "a calculated one from the Alexandria database", "space_group": "I4/mcm", "cell": {"a": 6.524, "c": 5.802}, "sites": [["Ir", "4a", 0, 0, 0.25], ["In", "8h", 0.1757, 0.6757, 0]]}}, "values": {"formation_energy_eV_per_atom": -0.237, "energy_above_hull_meV_per_atom": 45, "cohesive_energy_eV_per_atom": 4.21, "band_gap_eV": 0.0, "states_at_fermi_level_per_eV_per_atom": 0.46, "unenhanced_sommerfeld_coefficient_mJ_per_K2_per_mol_of_atoms": 1.08, "density_g_per_cm3": 11.59, "volume_Å3_per_atom": 20.15, "magnetic_order": "none", "formation_energy_with_spin_orbit_eV_per_atom": -0.221, "band_gap_with_spin_orbit_eV": 0.0, "states_at_fermi_level_with_spin_orbit_per_eV_per_atom": 0.46, "dimensions_of_bonding": 3, "is_polar": false, "nearest_neighbours_Å": {"Ir–In": 2.78}, "neighbours": {"Ir": "8 In at 2.78 Å and 2 Ir at 2.91 Å", "In": "4 Ir at 2.78 Å and 7 In (2 at 3.18, 1 at 3.27 and 4 at 3.35 Å)"}, "lowest_mixture_of_other_formulas": [{"formula": "Ir3In5", "space_group": "I4/m", "share_of_atoms": 0.667, "formation_energy_eV_per_atom": -0.263, "structure_is_from": "our own calculations"}, {"formula": "IrIn3", "space_group": "Pnma", "share_of_atoms": 0.333, "formation_energy_eV_per_atom": -0.269, "structure_is_from": "the Materials Project"}], "energy_above_that_mixture_meV_per_atom": 28}, "notes_on_the_results": {"notes": ["The crystal lies 45 meV per atom above another structure of this formula, one from Alexandria in space group Fm-3m. That structure has a formation energy of −0.282 eV per atom and 21.3 Å³ per atom, and is listed with 3 atoms in its primitive cell. On its own mesh of k-points, that structure's gap is zero in r²SCAN.", "Another structure of this formula, one from the Materials Project in space group Fddd, lies 15 meV per atom below the crystal.", "No lower state came from starting with parallel or opposed spins."]}, "run_times": {"relaxation_and_ground_state": ["The learned potential PET-MAD, first guess at the structure, which DFT may not use (6 atoms): 17 s on 4 vCPUs (AMD EPYC).", "Our DFT code, r²SCAN single point, 10 runs: from 10 s (6 atoms, 256 k-points, spin-polarised, light settings) to 35 s (12 atoms, 128 k-points, spin-polarised, light settings) on 4 vCPUs (Intel Xeon), summing to 2.8 min.", "Our DFT code, r²SCAN single point (12 atoms, 128 k-points, spin-polarised, light settings): 7 s on 16 vCPUs (AMD EPYC).", "Our DFT code, r²SCAN relaxation (6 atoms, 7×7×7 k-mesh, 6 steps): 28 s on 4 vCPUs (Intel Xeon).", "Our DFT code, r²SCAN single point with band energies (6 atoms, 360 k-points, bands at 163 k-points): 17 s on 4 vCPUs (Intel Xeon).", "Our DFT code, r²SCAN single point with density of states (6 atoms, 192 k-points, 1,536-point k-mesh for the density of states): 24 s on 4 vCPUs (Intel Xeon).", "Our DFT code, r²SCAN+SOC single point with density of states (6 atoms, 192 k-points, 1,536-point k-mesh for the density of states): 15 s on 16 vCPUs (Intel Xeon).", "Together these used 23 vCPU-minutes."]}}